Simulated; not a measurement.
{"formula": "(NH4)3(HSO4)(SO4)", "space_group": "C2", "property": "electric field gradients and quadrupole couplings", "method": {"name": "r²SCAN+rVV10", "program": "dft", "known_error": "In our tests on 74 crystals, 83 quadrupole couplings of various elements lay typically 10% from the measured ones, and within 25% four times in five, though small ones can be far off."}, "notes": ["The gradients are for atoms at rest. Vzz is the tensor's principal value of largest size. A coupling is the size of eQVzz/h, for the isotope's tabulated quadrupole moment Q (Stone, IAEA, INDC(NDS)-0833, 2021). A site's number counts its element's sites in the structure's order.", "Our tests had no ²H, and no ¹⁴N in a molecule. Where water or a CH₃, NH₃ or NH₄ group turns, a measured coupling is an average, and can be far smaller.", "The remaining notes are on the crystal's structure and ground state.", "In a crystal of molecules, the gap in r²SCAN+rVV10 was typically 35 to 45% narrower than by G₀W₀ in our tests."], "caution": "Some of these results are doubtful; see the notes after them.", "structure": {"cell": {"a": 15.013, "b": 5.769, "c": 10.251, "beta": 96.96}, "sites": [["N", "2a", 0, 0, 0], ["N", "2b", 0, 0.4684, 0.5], ["N", "4c", 0.1313, 0.9989, 0.3592], ["N", "4c", 0.1996, 0.5139, 0.8907], ["H", "4c", 0.0256, 0.8957, 0.9333], ["H", "4c", 0.0494, 0.37, 0.5523], ["H", "4c", 0.0296, 0.5672, 0.4348], ["H", "4c", 0.0503, 0.1049, 0.0452], ["H", "4c", 0.0655, 0.966, 0.373], ["H", "4c", 0.1435, 0.916, 0.2734], ["H", "4c", 0.138, 0.1758, 0.3507], ["H", "4c", 0.1795, 0.6841, 0.8825], ["H", "4c", 0.1703, 0.4343, 0.9652], ["H", "4c", 0.1802, 0.4293, 0.8034], ["H", "4c", 0.173, 0.9361, 0.4376], ["H", "4c", 0.2271, 0.4341, 0.3465], ["H", "4c", 0.2324, 0.0056, 0.0888], ["S", "4c", 0.0976, 0.5184, 0.1785], ["S", "4c", 0.1369, 1.0198, 0.6911], ["O", "4c", -0.0001, 0.5309, 0.8357], ["O", "4c", 0.0521, 0.9293, 0.6276], ["O", "4c", 0.139, 0.7319, 0.1333], ["O", "4c", 0.1314, 0.4901, 0.3242], ["O", "4c", 0.1507, 0.9903, 0.8332], ["O", "4c", 0.1308, 0.314, 0.1101], ["O", "4c", 0.153, 0.2598, 0.6513], ["O", "4c", 0.2084, 0.8667, 0.63]], "relaxed_in": "r²SCAN+rVV10", "starting_structure": "a calculated one from the Materials Cloud three-dimensional crystals database, as copied in the data set Massive Atomic Diversity"}, "values": {"sites": {"N1": {"Vzz_1e21_V_per_m2": -1.02, "asymmetry": 0.74, "Vzz_axis": "at 87° to the line to its nearest atom, an H", "isotope": "14N", "quadrupole_coupling_size_MHz": 0.504, "highest_NQR_line_MHz": 0.472}, "N2": {"Vzz_1e21_V_per_m2": 0.26, "asymmetry": 0.12, "Vzz_axis": "at 36° to the line to its nearest atom, an H", "isotope": "14N", "quadrupole_coupling_size_MHz": 0.131, "highest_NQR_line_MHz": 0.102}, "N3": {"Vzz_1e21_V_per_m2": 0.72, "asymmetry": 0.4, "Vzz_axis": "towards a neighbouring H", "isotope": "14N", "quadrupole_coupling_size_MHz": 0.356, "highest_NQR_line_MHz": 0.303}, "N4": {"Vzz_1e21_V_per_m2": 0.84, "asymmetry": 0.43, "Vzz_axis": "towards a neighbouring H", "isotope": "14N", "quadrupole_coupling_size_MHz": 0.413, "highest_NQR_line_MHz": 0.355}, "H1": {"Vzz_1e21_V_per_m2": 3.25, "asymmetry": 0.02, "isotope": "2H", "quadrupole_coupling_size_MHz": 0.224, "highest_NQR_line_MHz": 0.169}, "H2": {"Vzz_1e21_V_per_m2": 2.78, "asymmetry": 0.01, "isotope": "2H", "quadrupole_coupling_size_MHz": 0.192, "highest_NQR_line_MHz": 0.145}, "H3": {"Vzz_1e21_V_per_m2": 3.24, "asymmetry": 0.03, "isotope": "2H", "quadrupole_coupling_size_MHz": 0.224, "highest_NQR_line_MHz": 0.17}, "H4": {"Vzz_1e21_V_per_m2": 2.66, "asymmetry": 0.02, "isotope": "2H", "quadrupole_coupling_size_MHz": 0.184, "highest_NQR_line_MHz": 0.139}, "H5": {"Vzz_1e21_V_per_m2": 2.73, "asymmetry": 0.02, "isotope": "2H", "quadrupole_coupling_size_MHz": 0.188, "highest_NQR_line_MHz": 0.142}, "H6": {"Vzz_1e21_V_per_m2": 2.54, "asymmetry": 0.01, "isotope": "2H", "quadrupole_coupling_size_MHz": 0.175, "highest_NQR_line_MHz": 0.132}, "H7": {"Vzz_1e21_V_per_m2": 2.77, "asymmetry": 0.02, "isotope": "2H", "quadrupole_coupling_size_MHz": 0.191, "highest_NQR_line_MHz": 0.144}, "H8": {"Vzz_1e21_V_per_m2": 2.87, "asymmetry": 0.01, "isotope": "2H", "quadrupole_coupling_size_MHz": 0.198, "highest_NQR_line_MHz": 0.149}, "H9": {"Vzz_1e21_V_per_m2": 2.66, "asymmetry": 0.02, "isotope": "2H", "quadrupole_coupling_size_MHz": 0.184, "highest_NQR_line_MHz": 0.138}, "H10": {"Vzz_1e21_V_per_m2": 2.8, "asymmetry": 0.0, "isotope": "2H", "quadrupole_coupling_size_MHz": 0.194, "highest_NQR_line_MHz": 0.145}, "H11": {"Vzz_1e21_V_per_m2": 3.11, "asymmetry": 0.01, "isotope": "2H", "quadrupole_coupling_size_MHz": 0.215, "highest_NQR_line_MHz": 0.161}, "H12": {"Vzz_1e21_V_per_m2": 1.62, "asymmetry": 0.24, "isotope": "2H", "quadrupole_coupling_size_MHz": 0.112, "highest_NQR_line_MHz": 0.091}, "H13": {"Vzz_1e21_V_per_m2": 3.33, "asymmetry": 0.02, "isotope": "2H", "quadrupole_coupling_size_MHz": 0.23, "highest_NQR_line_MHz": 0.174}, "S1": {"Vzz_1e21_V_per_m2": 2.64, "asymmetry": 0.85, "isotope": "33S", "quadrupole_coupling_size_MHz": 4.43, "highest_NQR_line_MHz": 2.47}, "S2": {"Vzz_1e21_V_per_m2": 5.19, "asymmetry": 0.16, "isotope": "33S", "quadrupole_coupling_size_MHz": 8.72, "highest_NQR_line_MHz": 4.38}, "O1": {"Vzz_1e21_V_per_m2": 12.7, "asymmetry": 0.02, "isotope": "17O", "quadrupole_coupling_size_MHz": 7.87, "highest_NQR_line_MHz": 2.36}, "O2": {"Vzz_1e21_V_per_m2": 13.0, "asymmetry": 0.16, "isotope": "17O", "quadrupole_coupling_size_MHz": 8.07, "highest_NQR_line_MHz": 2.41}, "O3": {"Vzz_1e21_V_per_m2": 13.3, "asymmetry": 0.17, "isotope": "17O", "quadrupole_coupling_size_MHz": 8.24, "highest_NQR_line_MHz": 2.46}, "O4": {"Vzz_1e21_V_per_m2": 13.2, "asymmetry": 0.16, "isotope": "17O", "quadrupole_coupling_size_MHz": 8.19, "highest_NQR_line_MHz": 2.44}, "O5": {"Vzz_1e21_V_per_m2": 12.8, "asymmetry": 0.11, "isotope": "17O", "quadrupole_coupling_size_MHz": 7.95, "highest_NQR_line_MHz": 2.38}, "O6": {"Vzz_1e21_V_per_m2": 13.3, "asymmetry": 0.1, "isotope": "17O", "quadrupole_coupling_size_MHz": 8.24, "highest_NQR_line_MHz": 2.47}, "O7": {"Vzz_1e21_V_per_m2": 12.9, "asymmetry": 0.06, "isotope": "17O", "quadrupole_coupling_size_MHz": 7.98, "highest_NQR_line_MHz": 2.39}, "O8": {"Vzz_1e21_V_per_m2": 13.9, "asymmetry": 0.78, "isotope": "17O", "quadrupole_coupling_size_MHz": 8.61, "highest_NQR_line_MHz": 2.36}}}, "ground_state": {"method": "r²SCAN+rVV10", "program": "dft", "energy_above_hull_meV_per_atom": 13, "magnetic_order": "none"}, "notes_on_the_results": {"notes": ["By Löwdin's projections, N1's p orbital along the axis of Vzz holds 1.43 electrons, and the two across it 1.40 each on average; N3's p orbital along the axis of Vzz holds 1.40 electrons, and the two across it 1.42 each on average; N4's p orbital along the axis of Vzz holds 1.39 electrons, and the two across it 1.42 each on average. These counts move charge from anions to cations, so they compare only between sites with like neighbours, and to about 0.03 electron. In our tests an imbalance of under 0.2 electron followed the gradient poorly.", "Where the asymmetry is near 1, Vzz's sign and axis say little.", "The remaining notes are on the crystal's structure and ground state.", "The crystal's relaxation moved far from the starting structure.", "The crystal lies 13 meV per atom above another structure of this formula, in space group P-1."]}, "run_times": {"this_property": ["r²SCAN+rVV10 single point with electric field gradients (52 atoms, 108 k-points): 26 s on 16 vCPUs (AMD EPYC).", "r²SCAN+rVV10 single point (52 atoms, 108 k-points): 43 s on 16 vCPUs (AMD EPYC).", "Together these used 18 vCPU-minutes."]}}